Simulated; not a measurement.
{"formula": "Ba2TiGe2O8", "space_group": "P4bm", "property": "electronic permittivity and Born charges", "method": {"name": "HSE06 perturbation theory, with the ions held, on the structure from r²SCAN", "program": "dft", "known_error": "In our tests of HSE06 on 19 crystals without moments, the electronic permittivity was typically 2% from the measured one, and at worst 35% too low."}, "notes": ["The indices and the reflectance, at normal incidence, hold well below the gap and above the vibrations, and the polarisability is by Clausius and Mossotti's relation. A single permittivity is a mean over directions, and the single index and the reflectance follow from the mean electronic permittivity. The principal indices are listed lowest first, and the birefringence is their spread.", "Tensors have x along a and y in the plane of a and b, and a Born tensor is that of the atom at its site's listed position, with a row for each direction of the field. An element's sites are numbered in the structure's order.", "The structure's stability wasn't tested in HSE06.", "The remaining notes are on the crystal's structure and ground state.", "A measured crystal that otherwise matches it is reported with a distortion to a lower symmetry, which the calculated one lacks.", "In a wide-gap oxide of Ti, V, Nb, Ta, Mo or W, the gap in r²SCAN is typically 0 to 15% below the measured edge of absorption, by our tests."], "structure": {"cell": {"a": 8.762, "c": 5.365}, "sites": [["Ba", "4c", 0.172, 0.672, 0], ["Ti", "2a", 0, 0, 0.4425], ["Ge", "4c", 0.3681, 0.8681, 0.4784], ["O", "2a", 0, 0, 0.7568], ["O", "2b", 0.5, 0, 0.3414], ["O", "4c", 0.3729, 0.8729, 0.7972], ["O", "8d", 0.0806, 0.1985, 0.3296]], "relaxed_in": "r²SCAN", "starting_structure": "a measured one from the Crystallography Open Database"}, "values": {"electronic_permittivity": 3.12, "refractive_index": 1.77, "principal_refractive_indices": [1.753, 1.773, 1.773], "birefringence": 0.02, "reflectance_below_the_gap": 0.077, "electronic_polarisability_Å3_per_formula_unit": 20.4, "electronic_permittivity_tensor": [[3.14, 0, 0], [0, 3.14, 0], [0, 0, 3.07]], "born_charges_e": [{"site": "Ba", "mean": 2.72, "tensor": [[2.72, 0.25, 0.04], [0.25, 2.72, 0.04], [0.05, 0.05, 2.72]]}, {"site": "Ti", "mean": 3.99, "tensor": [[4.51, -0.02, 0], [0.02, 4.51, 0], [0, 0, 2.97]]}, {"site": "Ge", "mean": 3.19, "tensor": [[3.34, -0.09, 0.04], [-0.09, 3.34, 0.04], [0.02, 0.02, 2.9]]}, {"site": "O1", "mean": -1.58, "tensor": [[-1.09, 0, 0], [0, -1.09, 0], [0, 0, -2.57]]}, {"site": "O2", "mean": -2.1, "tensor": [[-2.31, -0.78, 0], [-0.78, -2.31, 0], [0, 0, -1.67]]}, {"site": "O3", "mean": -1.81, "tensor": [[-1.68, -0.11, 0.01], [-0.11, -1.68, 0.01], [-0.01, -0.01, -2.08]]}, {"site": "O4", "mean": -2.13, "tensor": [[-1.81, -0.61, 0.15], [-0.63, -3.13, 0.05], [0.14, 0.09, -1.46]]}]}, "ground_state": {"method": "r²SCAN", "program": "dft", "energy_above_hull_meV_per_atom": 9, "magnetic_order": "none"}, "notes_on_the_results": {"notes": ["The remaining notes are on the crystal's structure and ground state.", "The crystal's relaxation began in space group Cmm2 with 26 atoms in the primitive cell, and ended within 0.03 Å of the higher symmetry of space group P4bm."]}, "run_times": {"this_property": ["HSE06 single point (26 atoms, 8 k-points): 25 s on 16 vCPUs (AMD EPYC).", "HSE06 DFPT permittivity and Born charges with their ground state (26 atoms, 8 k-points): 8.0 min on 16 vCPUs (AMD EPYC).", "Together these used 2.2 vCPU-hours."]}}